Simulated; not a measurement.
{"step": "CHCHCCHCH2CHC* + O* → CCHCH2CHCCHC* + OH*", "face": "Pt(111)", "about": "Part of a network of reactions for the thermal atomic layer deposition of Pt on itself. The slab was cut from the crystal at rev-vdW-DF2's lattice (a = 3.954 Å), and is 6.8 Å thick, with its lowest 50% of atoms held. In rev-vdW-DF2's tests of this slab with Cl, CO and an adatom, a finer k-mesh than the energies' moved an energy of adsorption by up to 0.02 eV (1.5%), a wider cell (where the site was the same) by 0.03 eV (1.7%), and more held layers by 0.04 eV (2.7%), where the percentages are of those energies' mean size.", "method": "Plane-wave PAW DFT in our DFT code. rev-vdW-DF2 made the structures and vibrations, from starts that learned potentials proposed, and r²SCAN+rVV10, optB88-vdW and RPBE are single points on those structures. optB88-vdW is close kin to rev-vdW-DF2, so their agreement shows little, and RPBE has no dispersion, so it binds large fragments too weakly. A star marks what is adsorbed. Each fragment is alone in its cell on a clean face, where a film that grows is crowded and rough. Energies are electronic, with no zero-point energy unless they say so. The slab is Pt76, with its lowest 38 atoms held, in a cell of 1.29 nm² by 25 Å, with a dipole correction. Its k-mesh is 2×2 shifted for structures and 3×3 shifted for energies, which are extrapolated from a Gaussian smearing of 0.2 eV. Each energy had a search for lower electronic states. rev-vdW-DF2's also tested for a magnet, and the other methods have spin only where it found one. Wavenumbers are with the slab held still, so by the reduced mass the stretch of a bond to one of its atoms is too low, by up to about half where that atom is much the lighter. Reactants and products are each at their lowest found, and apart, from runs that aren't among those timed here. Atoms count as bonded within 1.22 times the sum of their covalent radii plus 0.1 Å, and hollows of different stacking aren't told apart.", "search": "The learned potential PET-MAD began 18 scans and 40 guesses with the bonds half made, and refined the lowest, which it also tried at 24 other places. Another learned potential climbed from 32 copies of the lowest tops. DFT tried 3 of the lowest paths, and a lower one may exist. Moves between sites and conformers are taken to be faster than the step. One calculator jumped between all these structures, which is the likely cause of any warning on its trajectory's energy.", "known_errors": ["Against 15 barriers of small molecules on Ru, Rh, Ir and NiAl, derived from measurements (three are those of functionals that match molecular beams, one of them RPBE), the mean absolute error was 0.41 eV (46% of the mean size) in rev-vdW-DF2, 0.50 (55%) in r²SCAN+rVV10, 0.35 (39%) in optB88-vdW and 0.16 (18%) in RPBE. On average rev-vdW-DF2 put the 7 from the gas 0.56 eV (77%) too low, the 5 splittings on the surface 0.29 eV (31%) too low and the 3 recombinations 0.28 eV (22%) too high. In rev-vdW-DF2, 29 differences between them of over 0.2 eV (0.87 on average) were 58% off, and 86% had the right sign. So rev-vdW-DF2 missed our pass mark (0.2 eV and 25%, with differences under 50% off and 85% right in sign). RPBE met it. Trends between faces are barely tested. No measured case had a halogen, a precursor or a large ligand, or was on Mo or a silicide.", "A random 162 steps were searched again on PET-MAD alone, about three times as hard and from another seed. In rev-vdW-DF2 its top was over 0.1 eV lower (about 14% of a typical barrier) in 24, and that much higher in 11. Only 10 of the lower ones were converged saddles that lead to the products, and those were at most 0.5 eV lower.", "As a test of the program alone, VASP made r²SCAN+rVV10 single points on the same structures for 1099 steps of smaller fragments without spin. Its barriers differed from our DFT code's by a mean 0.004 eV (0.6% of their mean size), and by at most 0.03."], "outcome": "The top is a saddle that was converged on DFT's forces, with a negative curvature along its mode. DFT relaxations from its two sides gave the structures before and after it. Those could stop at 0.05 eV/Å, so either may be a shelf and no true minimum.", "top_above_the_reactants_eV": {"rev-vdW-DF2": 1.6, "r²SCAN+rVV10": 1.74, "optB88-vdW": 1.66, "RPBE": 1.61, "range": "0.14 eV, 8% of their mean size (0.14 eV without RPBE)"}, "reaction_energy_eV": {"rev-vdW-DF2": 0.25, "r²SCAN+rVV10": 0.22, "optB88-vdW": 0.29, "RPBE": 0.2, "range": "0.09 eV, 37% of their mean size (0.07 eV without RPBE)", "signs": "agree"}, "rates": {"about": "By transition-state theory, at kT/h over the highest in free energy of the top and the two sides, with no tunnelling, diffusion or count of equivalent paths. Where two fragments meet, a constant is per site, and is to be multiplied by both coverages. The adsorbate's atoms vibrate harmonically on a rigid slab, with imaginary modes and those under 50 cm⁻¹ raised to that, which understates the entropy of what is loosely bound.", "°C": [200, 300, 400], "forward": {"rev-vdW-DF2_zero_point_change_to_the_top_eV": -0.16, "rev-vdW-DF2_prefactor_over_the_top_at_300_°C_per_s": "1.5e+13", "log10_rate_constant_per_s": {"rev-vdW-DF2": [-2.3, 0.5, 2.4], "r²SCAN+rVV10": [-3.7, -0.7, 1.4], "optB88-vdW": [-2.8, 0.0, 2.0], "RPBE": [-2.4, 0.4, 2.3], "range": [1.4, 1.2, 1.0], "range_without_RPBE": [1.4, 1.2, 1.0]}}, "backward": {"rev-vdW-DF2_zero_point_change_to_the_top_eV": -0.16, "rev-vdW-DF2_prefactor_over_the_top_at_300_°C_per_s": "6.2e+12", "log10_rate_constant_per_s": {"rev-vdW-DF2": [0.0, 2.3, 3.9], "r²SCAN+rVV10": [-1.7, 0.9, 2.7], "optB88-vdW": [-0.1, 2.2, 3.8], "RPBE": [-0.6, 1.8, 3.4], "range": [1.7, 1.4, 1.2], "range_without_RPBE": [1.7, 1.4, 1.2]}}}, "in_rev-vdW-DF2": {"apart": {"CHCHCCHCH2CHC*": "C to 3 Pt; C to 1 Pt (×3); C to 2 Pt (×2)", "O*": "O to 3 Pt", "CCHCH2CHCCHC*": "C to 3 Pt (×2); C to 1 Pt (×3); C to 2 Pt", "OH*": "O to 2 Pt"}, "along_the_path": {"before": {"eV_against_the_top_on_the_structures_mesh": -1.32, "parting_C12–H13_Å": 1.1, "forming_H13–O14_Å": 2.43, "bonded": "C to 3 Pt; C to 1 Pt (×3); C to 2 Pt (×2); O to 3 Pt"}, "top": {"eV_against_the_top_on_the_structures_mesh": 0.0, "parting_C12–H13_Å": 1.42, "forming_H13–O14_Å": 1.29, "bonded": "C to 3 Pt; C to 1 Pt (×3); C to 2 Pt (×2); O to 2 Pt"}, "after": {"eV_against_the_top_on_the_structures_mesh": -1.15, "parting_C12–H13_Å": 2.86, "forming_H13–O14_Å": 0.98, "bonded": "C to 3 Pt (×2); C to 1 Pt (×3); C to 2 Pt; O to 2 Pt"}}, "at_the_top": {"bonds_to_the_slab_Å": {"C1–Pt(s)": [1.96, 2.0, 2.13], "C2–Pt(s)": [2.21], "C7–Pt(s)": [2.13], "C9–Pt(s)": [2.04, 2.17], "C10–Pt(s)": [2.22], "C12–Pt(s)": [2.0, 2.1], "O14–Pt(s)": [2.01, 2.19]}, "own_bonds_Å": {"C1–C2": 1.41, "C2–C4": 1.51, "C4–C7": 1.53, "C7–C9": 1.48, "C9–C10": 1.45, "C10–C12": 1.46}, "bader_charge_e": -0.87, "bader_charges_e": {"C1": -0.24, "C2": -0.03, "C4": 0.06, "C7": -0.02, "C9": -0.14, "C10": -0.05, "C12": -0.31, "O14": -0.8}, "work_function_eV": {"clean": 5.95, "with_it": 5.04}, "d_band_centre_of_the_bonded_atoms_when_clean_eV": -2.18, "largest_move_of_a_slab_atom_Å": 0.29, "wavenumbers_cm-1": "1693i 172 212 253 263 311 336 354 373 428 431 432 459 465 505 565 586 627 732 832 850 859 884 965 990 1045 1071 1112 1134 1174 1180 1253 1278 1324 1332 1369 1403 2853 2952 2976 2998 3030", "structure_Å": "C1 0.00 0.00 1.15; C2 -0.49 0.88 2.14; H3 -1.37 0.58 2.71; C4 0.42 1.88 2.84; H5 0.74 1.42 3.80; H6 -0.18 2.77 3.11; C7 1.67 2.33 2.09; H8 2.16 3.15 2.63; C9 2.61 1.31 1.60; C10 4.01 1.22 1.97; H11 4.37 1.89 2.77; C12 4.95 0.24 1.43; H13 6.21 -0.31 1.78; O14 7.30 -0.94 1.52; Pt(s) 1.74 0.15 0.17; Pt(s) -0.75 -1.49 0.11; Pt(s) -1.14 1.46 0.11; Pt(s) 1.18 3.06 0.14; Pt(s) 3.78 2.16 -0.02; Pt(s) 4.24 -1.03 0.06; Pt(s) 6.25 1.01 -0.02; Pt(s) 6.71 -2.18 0.05; Pt(s) 8.82 -0.30 0.08"}}, "run_times": ["a search for a fragment's poses with the learned potential PET-MAD (89 atoms): 652 s on 16 vCPUs (Intel Xeon).", "a search for a step's saddles with the learned potential PET-MAD (90 atoms): 777 s on 16 vCPUs (AMD EPYC).", "rev-vdW-DF2 search for a saddle and its ends in our DFT code, with the learned potential PET-MAD choosing the steps, 2 runs (90 atoms): 686 to 984 s each on 16 vCPUs (AMD EPYC).", "rev-vdW-DF2 relaxation of a slab in our DFT code (76 atoms): 85 s on 16 vCPUs (Intel Xeon).", "rev-vdW-DF2 single point on a slab in our DFT code, with a search for lower electronic states, 3 runs (76 to 90 atoms): 26 to 977 s each on 16 vCPUs (AMD EPYC).", "r²SCAN+rVV10 single point on a slab in our DFT code, with a search for lower electronic states, 2 runs (76 to 90 atoms): 201 to 217 s each on 16 vCPUs (AMD EPYC).", "optB88-vdW single point on a slab in our DFT code, with a search for lower electronic states, 2 runs (76 to 90 atoms): 106 to 277 s each on 16 vCPUs (AMD EPYC, Intel Xeon).", "RPBE single point on a slab in our DFT code, with a search for lower electronic states, 2 runs (76 to 90 atoms): 55 to 88 s each on 16 vCPUs (AMD EPYC, Intel Xeon).", "searches for saddles and their ends with a learned potential, and not DFT (90 atoms): 26 s on one shared H100.", "rev-vdW-DF2 force constants of an adsorbate by finite differences in our DFT code, 3 runs (90 atoms): 522 to 1,358 s each on 16 vCPUs (AMD EPYC, Intel Xeon)."]}